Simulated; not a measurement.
{"formula": "BaMg3Ge2", "space_group": "C2/m", "property": "Bader charges", "method": {"name": "r²SCAN, with Bader's analysis of the density", "program": "our DFT code", "known_error": "In our tests on over 100 crystals, our DFT code's and VASP's mean charges of an element differed by 0.01 e in the median, and by about 0.3 e at most, in perchlorates, where our DFT code's match a calculation with all the electrons."}, "notes": ["Sites are numbered by element in the order of the structure's list, and are given only where an element's atoms differ by 0.05 e or more.", "A Bader charge is not an oxidation state: in a salt it's usually smaller, and in an alloy it also counts how the atoms share the space.", "Our own script averages the atoms' charges, and gives any maximum of the density on a bond between two like atoms of a non-metal or metalloid to those atoms.", "Electrons between the atoms, as in an electride, count as an atom's unless the density has a maximum there."], "structure": {"cell": {"a": 18.268, "b": 4.472, "c": 11.127, "beta": 103.4}, "sites": [["Ba", "2a", 0, 0, 0], ["Ba", "4i", 0.1543, 0, 0.7056], ["Mg", "2d", 0, 0.5, 0.5], ["Mg", "4i", 0.0449, 0, 0.3463], ["Mg", "4i", 0.2139, 0, 0.3923], ["Mg", "4i", 0.3218, 0, 0.0242], ["Mg", "4i", 0.3738, 0, 0.7848], ["Ge", "4i", 0.197, 0, 0.1336], ["Ge", "4i", 0.3545, 0, 0.5352], ["Ge", "4i", 0.4725, 0, 0.2194]], "relaxed_in": "r²SCAN", "starting_structure": "a calculated one from the Alexandria database"}, "values": {"mean_charges_e": {"Ba": 1.2, "Mg": 1.41, "Ge": -2.72}, "charges_of_unlike_sites_e": {"Mg1": 1.29, "Mg2": 1.34, "Mg3": 1.48, "Mg4": 1.42, "Mg5": 1.47, "Ge1": -2.81, "Ge2": -2.84, "Ge3": -2.51}, "mean_basin_volumes_Å3": {"Ba": 28.6, "Mg": 8.7, "Ge": 46.4}}, "ground_state": {"method": "r²SCAN", "program": "our DFT code", "energy_above_hull_meV_per_atom": 48, "magnetic_order": "none"}, "run_times": {"this_property": ["Our DFT code, r²SCAN single point with Bader charges (18 atoms, 240 k-points): 33 s on 16 vCPUs (AMD EPYC)."]}}